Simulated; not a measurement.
{"formula": "La6Ge2BiSe3", "space_group": "C2/m", "property": "electric field gradients and quadrupole couplings", "method": {"name": "r²SCAN+rVV10", "program": "dft", "known_error": "In our tests on 74 crystals, 83 quadrupole couplings of various elements lay typically 10% from the measured ones, and within 25% four times in five, though small ones can be far off."}, "notes": ["The gradients are for atoms at rest. Vzz is the tensor's principal value of largest size. A coupling is the size of eQVzz/h, for the isotope's tabulated quadrupole moment Q (Stone, IAEA, INDC(NDS)-0833, 2021, and for Bi arXiv:2503.19488). A site's number counts its element's sites in the structure's order. The gradients are calculated with harder PAW data than usual, which can change the gradients at elements other than Bi by about a tenth.", "Spin–orbit coupling is left out, which can move the gradients at and beside Bi. In our tests it moved some heavy elements' by next to nothing, and Bi's in Bi₂Se₃ by over half."], "caution": "Some of these results are doubtful; see the notes after them.", "structure": {"cell": {"a": 19.212, "b": 4.429, "c": 8.84, "beta": 102.52}, "sites": [["La", "4i", 0.1697, 0, 0.5782], ["La", "4i", 0.1712, 0, 0.0965], ["La", "4i", 0.4955, 0, 0.7379], ["Ge", "4i", 0.3332, 0, 0.666], ["Bi", "2a", 0, 0, 0], ["Se", "2c", 0, 0, 0.5], ["Se", "4i", 0.3355, 0, 0.1664]], "relaxed_in": "r²SCAN+rVV10", "starting_structure": "a calculated one from the Alexandria database"}, "values": {"sites": {"La1": {"Vzz_1e21_V_per_m2": 1.45, "asymmetry": 0.04, "isotope": "139La", "quadrupole_coupling_size_MHz": 7.25, "highest_NQR_line_MHz": 1.55}, "La2": {"Vzz_1e21_V_per_m2": 1.12, "asymmetry": 0.52, "isotope": "139La", "quadrupole_coupling_size_MHz": 5.56, "highest_NQR_line_MHz": 1.16}, "La3": {"Vzz_1e21_V_per_m2": -1.32, "asymmetry": 0.94, "isotope": "139La", "quadrupole_coupling_size_MHz": 6.58, "highest_NQR_line_MHz": 1.28}, "Ge": {"Vzz_1e21_V_per_m2": 1.07, "asymmetry": 0.18, "isotope": "73Ge", "quadrupole_coupling_size_MHz": 5.08, "highest_NQR_line_MHz": 0.844}, "Bi": {"Vzz_1e21_V_per_m2": 5.22, "asymmetry": 0.83, "Vzz_axis": "at 56° to its shortest bond (to La)", "isotope": "209Bi", "quadrupole_coupling_size_MHz": 53.3, "highest_NQR_line_MHz": 8.36}, "Se1": {"Vzz_1e21_V_per_m2": -2.6, "asymmetry": 0.52}, "Se2": {"Vzz_1e21_V_per_m2": -2.69, "asymmetry": 0.11}}}, "ground_state": {"method": "r²SCAN+rVV10", "program": "dft", "energy_above_hull_meV_per_atom": 29, "magnetic_order": "none"}, "notes_on_the_results": {"notes": ["At Bi, a coarser mesh of k-points changes the gradient by 7%.", "By Löwdin's projections, Bi's p orbital along the axis of Vzz holds 1.28 electrons, and the two across it 1.26 each on average. These counts move charge from anions to cations, so they compare only between sites with like neighbours, and to about 0.03 electron. In our tests an imbalance of under 0.2 electron followed the gradient poorly.", "At La1, La2, La3, Ge, Se1 and Se2, a coarser mesh of k-points may change the gradient by up to a quarter, or by 0.04 × 10²¹ V/m² where it is small.", "Where the asymmetry is near 1, Vzz's sign and axis say little."]}, "run_times": {"this_property": ["r²SCAN+rVV10 single point with electric field gradients, 2 runs (12 atoms, 800 eV cutoff): 65 s (270 k-points) and 2.2 min (588 k-points) on 16 vCPUs (AMD EPYC).", "r²SCAN+rVV10 single point (12 atoms, 270 k-points): 34 s on 16 vCPUs (AMD EPYC).", "Together these used 62 vCPU-minutes."]}}